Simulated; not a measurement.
{"formula": "C3H3InO6", "space_group": "P6_3", "property": "point defect", "of": {"defect": "S on O's site", "site": ["O", "6c", 0.1555, 0.6815, 0.4043]}, "method": {"name": "r²SCAN+rVV10 supercell at one k-point, searched from several starting structures in PBEsol, corrected for its size, and set against HSE06's band edges", "program": "VASP 6.6.1, with our DFT code for the band edges and the permittivity, and pydefect 0.10.1 for the correction"}, "notes": ["An electron that might trap itself beside it wasn't sought. Only the nearest neighbours are listed, so longer bonds may be left out.", "The remaining notes are on the crystal's structure and ground state.", "The gap in r²SCAN+rVV10 is typically 20 to 30% too narrow, by our tests."], "caution": "Some of these results are doubtful; see the notes after them.", "values": {"stable_charges": null, "transition_levels": null, "formation_energy_with_fermi_level_at_valence_band_top_eV": null, "formation_energy_with_fermi_level_in_mid_gap_eV": null}, "structure": {"cell": {"a": 12.521, "c": 6.734}, "sites": [["In", "6c", 0.0199, 0.3458, 0], ["H", "6c", -0.0148, 0.1419, 0.6744], ["H", "6c", 0.2039, 0.6971, 0.788], ["H", "6c", 0.2197, 0.5382, 0.268], ["C", "6c", 0.0802, 0.2182, 0.6601], ["C", "6c", 0.1251, 0.6066, 0.8239], ["C", "6c", 0.2243, 0.7639, 0.2827], ["O", "6c", 0.0196, 0.5775, 0.7601], ["O", "6c", 0.0477, 0.8485, 0.5531], ["O", "6c", 0.1124, 0.3187, 0.7478], ["O", "6c", 0.1469, 0.5374, 0.9313], ["O", "6c", 0.1555, 0.6815, 0.4043], ["O", "6c", 0.1736, 0.3647, 0.1812]], "relaxed_in": "r²SCAN+rVV10", "starting_structure": "a measured one from the Crystallography Open Database"}, "ground_state": {"method": "r²SCAN+rVV10", "program": "our DFT code", "energy_above_hull_meV_per_atom": 130, "magnetic_order": "none"}, "notes_on_the_results": {"notes": ["Charges from +2 to −4 were calculated, in a supercell of 156 atoms whose images lie 12.5 Å apart. There, at one mean-value k-point, away from Γ, VASP relaxed 26 defect structures with PBEsol, and then, with r²SCAN+rVV10, the best at each charge that the defect held. A relaxation stops, often at its first step in the second functional, once it is predicted to gain under 4 meV more in the first or 8 meV in the second, and that gain is counted. One that runs out of steps may have up to 50 meV left. The size correction (after Kumagai and Oba) uses a static permittivity of 4.6 to 5.0 by axis. Of three sites it is on the one that is lowest at a charge of 0, by 0.08 and 0.10 eV in PBEsol. Its other charges were started only there, and on another site its levels may differ. Of the six sites that O has, only three were calculated.", "The band edges are HSE06's, by our DFT code, 6.8 eV apart. Aligned by the mean electrostatic potential, HSE06's valence-band top lies 0.78 eV below r²SCAN+rVV10's, and its conduction-band bottom 0.57 eV above r²SCAN+rVV10's, whose gap is 5.46 eV with the supercell's settings. Unless it is said below, a deep level stays put while those edges move, so its depth changes by that edge's shift.", "The defect's levels aren't settled, since at a charge of −4 the whole cell rearranged.", "The study goes on without counting those runs of the defect, so none of the numbers below is settled. That leaves no calculated state at a charge of −4, though one there may be stable. It may lie far lower, so any formation energy below may be far too high, and any charge beyond those that were calculated is a guess. As the Fermi level rises through the gap, the defect's charge goes from +2 to 0, then −2, then −3. (+2/0) lies 2.10 eV above the valence-band top and 4.70 eV below the conduction-band bottom. It takes more than one electron at once (negative U), and there the charge +1 lies 0.63 eV higher with its hole self-trapped (and its self-interaction taken out). (0/−2) lies 5.23 eV above the valence-band top and 1.58 eV below the conduction-band bottom. It takes more than one electron at once (negative U), and there the charge −1 lies 0.52 eV higher. (−2/−3) lies 6.42 eV above the valence-band top and 0.38 eV below the conduction-band bottom.", "At a charge of 0, it has 1 C at 1.66 Å, 1 H at 2.33 Å and 1 In at 2.52 Å, where O had 1 C at 1.26 Å, 1 H at 2.00 Å and 1 In at 2.15 Å, and lies 0.5 Å off the site. At a charge of +2, it has 1 C at 1.56 Å, where O had 1 C at 1.26 Å, and lies 0.7 Å off the site, and one H atom has moved 2.0 Å away from the defect's site. At a charge of −2, it has 1 C at 1.69 Å, where O had 1 C at 1.26 Å, and lies 0.8 Å off the site, and one O atom has moved 1.7 Å off its site. At a charge of −3, with one unpaired electron and 56% of the atoms' spin on one In, it has 1 C at 1.69 Å, where O had 1 C at 1.26 Å, and lies 0.9 Å off the site, and one O atom has moved 1.7 Å off its site.", "Formation energy, not settled: 0.93 eV with the Fermi level in mid-gap (−3.27 eV at the valence-band top and −2.60 eV at the conduction-band bottom), with chemical potentials, counted from the elements at 0 K, of −0.14 eV for S and −2.08 eV for O, in equilibrium with elemental C, solid CO₂ from the Materials Project, solid In(OH)₃ from the Materials Project, solid In₂S₃ from the Materials Project and solid InO(OH) from the Materials Project. By these energies the crystal can't form from H₂ and O₂ at 1000 K and 1 bar (−0.71 eV for H and −1.10 eV for O), so, of the growths that its competing phases allow, the one that needs the least of those gases is taken, whether or not it is the best. Where the energy is below zero, the defect would form until it had moved the Fermi level. These energies put the crystal 130 meV per atom above its competing phases of other formulas, so it is taken as level with them, which narrows the chemical potentials' range or fixes them.", "At a charge of −3 the defect can capture a hole from the valence-band top, which frees 6.42 eV. Its luminescence isn't settled, since its levels aren't, so these numbers are only for information. The atoms then move, by 6.2 amu^½ Å in mass-weighted distance, and give 1.89 eV to phonons, so the emission peaks at 4.53 eV. Of that relaxation, 0.17 eV is the correction for the cell's size, mostly for the ions' polarisation beyond it. The motion and its forces are only those within the cell. By the forces that set off that motion, the phonons' mean energy is 50 meV, and so the Huang–Rhys factor is 38. That makes the band 0.73 eV wide at half its height in the cold, and 0.84 eV at 300 K. The two states' parabolas cross 2.7 eV up, which is the classical barrier to capture without light. Any error in HSE06's gap passes into these energies.", "At a charge of −2 and −4 at least one starting structure didn't settle, or rearranged the whole cell, and is left out.", "These further numbers aren't settled. A state at a charge of −4 isn't counted, since the whole cell rearranged. If it is counted, then by r²SCAN+rVV10's own states, at +2, +1, 0, −1, −2, −3 and −4, without the trapped one, (−2/−4) lies 0.97 eV below the conduction-band bottom."], "on_the_method": {"known_error": "This sort of defect wasn't checked systematically, but donors' levels deeper than 0.1 eV were 0.4 eV from measured ones on average, and anion vacancies' 0.6 eV; formation energies were 0.5 eV off for Schottky and Frenkel pairs, nearly all in halides, and a like calculation of neutral oxygen vacancies was 0.8 eV off."}}, "run_times": {"this_property": ["Our DFT code, r²SCAN single point, 2 runs (78 atoms): 17 s (16 k-points) and 25 s (54 k-points) on 16 vCPUs.", "Our DFT code, r²SCAN single point with band energies, 3 runs (78 atoms): from 13 s (16 k-points, bands at 3 k-points) to 29 s (16 k-points, bands at 28 k-points) on 16 vCPUs (AMD EPYC), summing to 61 s.", "Our DFT code, HSE06 single point (78 atoms, 12 k-points): 3.9 min on 32 vCPUs (Intel Xeon).", "Our DFT code, r²SCAN DFPT Γ-point phonons, permittivity and Born charges with their ground state (78 atoms, 16 k-points, further k-points of its own for the field's response): 7.1 min on 16 vCPUs (AMD EPYC).", "pydefect, finite-size charge corrections, 42 runs: 2 to 4 s each on 4 vCPUs, summing to 1.9 min.", "Its runs, timed or not, include those on the perfect crystal, and any on an element, but not those behind its hull of competing phases."]}}